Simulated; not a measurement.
{"formula": "Li3W(PO4)2", "space_group": "C2/m", "property": "refractive index and optical absorption", "method": {"name": "r²SCAN+U by independent particles, moved to HSE06's gap, without excitons, local fields, phonons or spin–orbit coupling", "program": "dft", "known_error": "We have no test on magnets, and in our tests on 54 other crystals with direct gaps over 1.2 eV, it missed the refractive index measured below the gap by 3% on average."}, "notes": ["In a magnet one shift for all transitions is crude, and those within an ion's own shell, which colour many such crystals, are missing. If p, d or f levels of W form a band edge, spin–orbit coupling mixes them, which can brighten a weak or forbidden transition, though not one that parity forbids, and can shrink the spread between polarisations.", "Spin–orbit coupling, which is left out, may change the gap and this spectrum.", "The onsets share the error of HSE06's gap. In our one test on a magnet of a 4d or 5d metal HSE06's gap was about 2 eV wider than the measured one, and in 44 magnetic insulators of 3d metals it missed by 0.7 eV on average.", "The remaining notes are on the crystal's structure and ground state.", "The gap in r²SCAN+U may be too narrow, but a U on Mo or W can also open a gap in a crystal that is really a metal.", "The magnetic orders were compared without spin–orbit coupling, which is strong on W, and can change which is lowest.", "r²SCAN+U can choose the wrong magnetic order, or give one to a crystal that really has none."], "caution": "Some of these results are doubtful; see the notes after them.", "structure": {"cell": {"a": 8.342, "b": 5.529, "c": 6.136, "beta": 90.19}, "sites": [["Li", "2a", 0, 0, 0], ["Li", "4i", 0.3339, 0, 0.2196], ["W", "2c", 0, 0, 0.5], ["P", "4i", 0.3512, 0, 0.7376], ["O", "4i", 0.2425, 0, 0.9326], ["O", "4i", 0.2546, 0, 0.5227], ["O", "8j", 0.0332, 0.2771, 0.2589]], "relaxed_in": "r²SCAN+U (U = 3 eV on W)", "starting_structure": "a calculated one from the Alexandria database"}, "values": {"refractive_index_at_long_wavelengths": 1.81, "electronic_permittivity": 3.28, "refractive_index_at_589_nm": 1.84, "refractive_index_at_589_nm_by_polarisation": {"at 22° from c": 1.82, "at 22° from a": 1.85, "at 5° from b": 1.85}, "birefringence_at_long_wavelengths": 0.024, "birefringence_at_589_nm": 0.028, "abbe_number": 41, "onset_of_direct_absorption_at_1_per_μm_eV": 3.85, "onset_above_band_gap_eV": 0.21, "onset_of_direct_absorption_at_10_per_μm_eV": 4.01, "direct_absorption_at_589_nm_per_μm": 0, "efficiency_of_an_ideal_solar_cell_0.5_μm_thick_by_direct_absorption_percent": 0.2}, "ground_state": {"method": "r²SCAN+U", "program": "dft", "energy_above_hull_meV_per_atom": 31, "magnetic_order": "antiferromagnetic"}, "notes_on_the_results": {"notes": ["Every transition is moved down by 0.96 eV, which makes the least direct gap 3.67 eV, as in HSE06. The band gap in HSE06 is 3.64 eV, and without phonons nothing is absorbed between the two.", "The transition across r²SCAN+U's least direct gap is forbidden or nearly so: its Kane energy 2|p|²/m is under 0.01 eV. No transition at that point up to 3.0 eV higher has a mean Kane energy of 1 eV.", "Some polarisation reaches 1 per μm at 3.76 eV, but from 4.71 to 5.38 eV none does, and only at 5.71 eV do they all. The first polarisation lies at 5° from b and the last at 35° from a, 87° apart. In between, the strongest absorption falls back to 0.30 per μm, at 4.81 eV.", "Up to 11 eV, the mean ε₂, smoothed by 0.1 eV, has peaks of 0.33 at 4.0 eV, 2.2 at 7.1 eV, 3.7 at 8.4 eV and 3.6 at 9.9 eV.", "A weaker band lies below the main absorption, and the onset at 1 per μm may be either's.", "HSE06 can hold up moments and open a false gap in a compound of a 4d or 5d metal that is really a metal, as many ruthenates and molybdates are.", "The remaining notes are on the crystal's structure and ground state.", "The lowest calculated mixture of competing phases rests on the fitted energy of W, with which that metal's compounds are usually off by 0.1 eV for each of its atoms, and seldom by over 0.3. Alloys and other metal-rich compounds of W are left out in r²SCAN+U, and one of them might lower the mixture."]}, "run_times": {"this_property": ["HSE06 single point with band energies (28 atoms, 24 k-points, bands at 6 k-points, spin-polarised): 1.7 min on 16 vCPUs (Intel Xeon).", "PBEsol+U single point (28 atoms, 12 k-points, spin-polarised): 12 s on 4 vCPUs (Intel Xeon).", "HSE06 single point (28 atoms, 24 k-points, spin-polarised): 16 s on 16 vCPUs (AMD EPYC).", "r²SCAN+U single point with independent-particle optics (28 atoms, 144 k-points, 72-point k-mesh for the optics, 160 bands, k·p interpolation between the k-points, spin-polarised): 78 s on 16 vCPUs (Intel Xeon).", "r²SCAN+U single point with independent-particle optics (28 atoms, 144 k-points, 1 k-point for the optics, 57 empty bands, spin-polarised): 23 s on 16 vCPUs (AMD EPYC).", "Together these used 59 vCPU-minutes."]}}